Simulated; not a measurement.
{"step": "Si2H6* → 2 SiH3*", "covered_by": "Si*, 21 in the cell, or 16.9 a nm²", "face": "tetragonal MoSi₂(112)", "about": "Part of a network of reactions for the thermal atomic layer deposition of MoSi2 on itself. The slab was cut from the crystal at rev-vdW-DF2's lattice (a = 3.215, c = 7.867 Å), and is 8.3 Å thick, with its lowest 57% of atoms held and Si outermost. In rev-vdW-DF2 it had the lowest surface energy of 19 endings of 9 low-index faces that aren't polar, each in its smallest cell, at chemical potentials midway between those of the film's equilibria with its two neighbouring solids. In rev-vdW-DF2's tests of this slab with Cl, CO and an adatom, a finer k-mesh than the energies' moved an energy of adsorption by up to 0.02 eV (1.8%), a wider cell (where the site was the same) by 0.03 eV (2.3%), and more held layers by 0.09 eV (7.4%), where the percentages are of those energies' mean size. Its outer atoms shift off their symmetric places, in patterns that lie within 0.02 eV a cell of one another. The film is taken to be this form of the crystal, though it may grow in another, or be amorphous.", "method": "Plane-wave PAW DFT in our DFT code. rev-vdW-DF2 made the structures and vibrations, from starts that learned potentials proposed, and r²SCAN+rVV10, optB88-vdW and RPBE are single points on those structures. optB88-vdW is close kin to rev-vdW-DF2, so their agreement shows little. RPBE has no dispersion, so it binds large fragments too weakly, to the slab and to each other. A star marks what is adsorbed. Energies are electronic, with no zero-point energy unless they say so. PET-MAD ran with D3 dispersion. The slab is Mo24Si60, with its lowest 48 atoms held, in a cell of 1.24 nm² by 30 Å, with a dipole correction. Its k-mesh is 2×2 shifted for structures and 3×3 for energies, which are extrapolated from a Gaussian smearing of 0.2 eV. Each energy had a search for lower electronic states. rev-vdW-DF2's also tested for a magnet, and the other methods have spin only where it found one. In a bond or a structure the slab's atoms are marked (s) and the layer's (l), and z is from the slab's highest atom under the layer alone. Atoms count as bonded within 1.22 times the sum of their covalent radii plus 0.1 Å, and hollows of different stacking aren't told apart. Wavenumbers are with the slab held still, so by the reduced mass the stretch of a bond to one of its atoms is too low, by up to about half where that atom is much the lighter. The layer is held still too, so the stretch of a heavy atom's bond to one of its light atoms can be several times too low. The layer serves as the surface. Its atoms stay near their places in the lowest arrangement found in which all touch the slab, and none of the slab's moves by over about 1.8 Å. Each energy is taken against that layer alone. Whatever the equation names is added to the whole layer. Whether such a layer would form, or last at a process's temperature, isn't tested here. Each reactant and product is at its lowest found, in a cell of its own with the whole layer. But Si2H6* was sought by landing the free molecule, so a lower form may lie behind a barrier. A path may pass through such a form, and the values still count from the given one.", "the_layer_alone_in_rev-vdW-DF2": {"copies_by_their_bonds": {"Si to 1 Si": 10, "Si to 1 Mo and 2 Si": 5, "Si to 1 Mo and 3 Si": 2, "no bond to the slab": 2, "Si to 1 Mo and 1 Si": 1, "Si to 1 Mo and 4 Si": 1}, "contacts_of_bonding_length_between_copies": {"Si–Si": 33}, "it_rebuilds_the_face": "It moves atoms of the slab by up to about 1.6 Å."}, "search": "The learned potential PET-MAD began 18 scans and 40 guesses with the bonds half made, and refined the lowest. DFT tried 2 of its lowest paths, and a lower one may exist. Moves between sites are taken to be faster than the step.", "known_errors": ["Against 15 barriers of small molecules on Ru, Rh, Ir and NiAl, derived from measurements (three are those of functionals that match molecular beams, one of them RPBE), the mean absolute error was 0.41 eV (46% of the mean size) in rev-vdW-DF2, 0.50 (55%) in r²SCAN+rVV10, 0.35 (39%) in optB88-vdW and 0.16 (18%) in RPBE. On average rev-vdW-DF2 put the 7 from the gas 0.56 eV (77%) too low, the 5 splittings on the surface 0.29 eV (31%) too low and the 3 recombinations 0.28 eV (22%) too high. In rev-vdW-DF2, 29 differences between them of over 0.2 eV (0.87 on average) were 58% off, and 86% had the right sign. So rev-vdW-DF2 missed our pass mark (0.2 eV and 25%, with differences under 50% off and 85% right in sign). RPBE met it. Trends between faces are barely tested. No measured case had a halogen, a precursor or a large ligand, or was on Mo or a silicide.", "That check is of clean faces. Among spectators only two values were checked, water's binding among O on Ru and CO's barrier to burning among O on Rh (with 0.44 of a layer, against the measured 0.5), and the mean absolute error was 0.18 eV (20% of the mean size) in rev-vdW-DF2, 0.33 (37%) in r²SCAN+rVV10, 0.18 (21%) in optB88-vdW and 0.27 (30%) in RPBE. These are too few for a pass.", "A lower arrangement may exist. A fragment that is no step's reactant has seldom had such a start.", "Of 161 random states and tops on covered faces, a search twice as long from another seed found one lower by over 0.1 eV for 29 (18%), by 1.12 eV at most, and only a higher one for 25. It found one for 1 of the 2 that had none.", "In 14 random cases with no spin in the narrower cells, VASP's r²SCAN+rVV10 gave the saddles' heights over their two ends within 0.008 eV of this program's on average (1.0% of their mean size), and 0.04 eV at worst."], "outcome": "The top is a saddle that was converged on DFT's forces, with a negative curvature along its mode. DFT relaxations from its two sides gave the structures before and after it. Those could stop at 0.05 eV/Å, so either may be a shelf and no true minimum.", "top_above_the_reactants_eV": {"covered": {"rev-vdW-DF2": 0.83, "r²SCAN+rVV10": 0.87, "optB88-vdW": 0.89, "RPBE": 0.93, "range": "0.10 eV, 11% of their mean size (0.06 eV without RPBE)"}, "clean": {"rev-vdW-DF2": 0.57, "r²SCAN+rVV10": 0.52, "optB88-vdW": 0.67, "RPBE": 0.73}}, "top_above_the_free_molecule_eV": {"covered": {"rev-vdW-DF2": 0.38, "r²SCAN+rVV10": 0.41, "optB88-vdW": 0.37, "RPBE": 1.2, "range": "0.83 eV, 141% of their mean size (0.04 eV without RPBE)", "signs": "agree"}, "clean": {"rev-vdW-DF2": 0.18, "r²SCAN+rVV10": 0.14, "optB88-vdW": 0.2, "RPBE": 0.94}}, "top_above_the_products_eV": {"covered": {"rev-vdW-DF2": 2.28, "r²SCAN+rVV10": 2.52, "optB88-vdW": 2.33, "RPBE": 2.66, "range": "0.38 eV, 16% of their mean size (0.24 eV without RPBE)"}, "clean": {"rev-vdW-DF2": 1.86, "r²SCAN+rVV10": 1.97, "optB88-vdW": 1.94, "RPBE": 2.08}}, "reaction_energy_eV": {"covered": {"rev-vdW-DF2": -1.45, "r²SCAN+rVV10": -1.66, "optB88-vdW": -1.44, "RPBE": -1.74, "range": "0.30 eV, 19% of their mean size (0.22 eV without RPBE)", "signs": "agree"}, "clean": {"rev-vdW-DF2": -1.29, "r²SCAN+rVV10": -1.45, "optB88-vdW": -1.28, "RPBE": -1.35}}, "rise_of_the_top_from_the_clean_face_eV": {"rev-vdW-DF2": 0.2, "r²SCAN+rVV10": 0.26, "optB88-vdW": 0.16, "RPBE": 0.26, "range": "0.10 eV, 45% of their mean size (0.10 eV without RPBE)", "signs": "agree"}, "rates": {"about": "By transition-state theory, at kT/h over the highest in free energy of the top and the two sides, with no tunnelling, diffusion or count of equivalent paths. Where two fragments meet, a constant is per site, and is to be multiplied by both coverages. The adsorbate's atoms vibrate harmonically on a rigid slab, with imaginary modes and those under 50 cm⁻¹ raised to that, which understates the entropy of what is loosely bound. They leave out the layer's own vibrations and the entropy of its arrangements.", "°C": [200, 300, 400], "forward": {"rev-vdW-DF2_zero_point_change_to_the_top_eV": -0.05, "rev-vdW-DF2_prefactor_over_the_top_at_300_°C_per_s": "4.6e+11", "log10_rate_constant_per_s": {"rev-vdW-DF2": [3.3, 4.7, 5.8], "r²SCAN+rVV10": [2.9, 4.4, 5.5], "optB88-vdW": [2.6, 4.2, 5.3], "RPBE": [2.3, 3.9, 5.1], "range": [1.0, 0.8, 0.7], "range_without_RPBE": [0.7, 0.5, 0.5]}}, "backward": {"rev-vdW-DF2_zero_point_change_to_the_top_eV": -0.05, "rev-vdW-DF2_prefactor_over_the_top_at_300_°C_per_s": "4.1e+11", "log10_rate_constant_per_s": {"rev-vdW-DF2": [-12.2, -8.1, -5.1], "r²SCAN+rVV10": [-14.8, -10.2, -6.9], "optB88-vdW": [-12.7, -8.5, -5.5], "RPBE": [-16.3, -11.4, -8.0], "range": [4.1, 3.3, 2.9], "range_without_RPBE": [2.6, 2.1, 1.8]}}, "from_the_gas": {"about": "Of an ideal gas that is trapped at every collision, and then either leaves or takes this step, on 15 sites a nm².", "collisions_per_site_and_s_at_10_Pa": [10000.0, 9300.0, 8600.0], "log10_chance_per_collision": {"rev-vdW-DF2": [-7.5, -6.7, -6.1], "r²SCAN+rVV10": [-7.9, -7.0, -6.3], "optB88-vdW": [-7.4, -6.6, -6.0], "RPBE": [-16.3, -13.9, -12.2], "range": [8.9, 7.3, 6.2], "range_without_RPBE": [0.5, 0.4, 0.3]}}}, "in_rev-vdW-DF2": {"apart": {"Si2H6*": "no bond to the slab", "SiH3*": "Si to 1 Si"}, "along_the_path": {"before": {"eV_against_the_top_on_the_structures_mesh": -0.81, "parting_Si1–Si5_Å": 2.35, "bonded": "no bond to the slab"}, "top": {"eV_against_the_top_on_the_structures_mesh": 0.0, "parting_Si1–Si5_Å": 2.68, "bonded": "Si to 1 Si (×2)"}, "after": {"eV_against_the_top_on_the_structures_mesh": -1.88, "parting_Si1–Si5_Å": 5.38, "bonded": "Si to 1 Si (×2)"}}, "at_the_top": {"bonds_to_the_slab_Å": {"Si1–Si(l)": [2.92], "Si5–Si(l)": [2.53]}, "own_bonds_Å": {"Si1–H2": 1.48, "Si1–H3": 1.49, "Si1–H4": 1.49, "Si1–Si5": 2.68, "Si5–H6": 1.52, "Si5–H7": 1.5, "Si5–H8": 1.5}, "bader_charge_e": 0.06, "bader_charges_e": {"Si1": 2.03, "H2": -0.63, "H3": -0.63, "H4": -0.62, "Si5": 1.79, "H6": -0.61, "H7": -0.64, "H8": -0.64}, "work_function_eV": {"the_layer_alone": 4.62, "with_it": 4.43}, "wavenumbers_cm-1": "303i 66 75 102 129 193 212 255 393 428 432 520 602 774 825 857 869 922 1987 2074 2092 2101 2179 2209", "structure_Å": "Si1 0.00 0.00 4.36; H2 0.96 -1.08 4.03; H3 -0.86 0.66 3.34; H4 -0.41 0.15 5.78; Si5 1.75 2.01 4.62; H6 2.74 3.08 4.20; H7 0.69 2.81 5.32; H8 2.55 1.19 5.58; Si(l) -2.00 -1.90 3.40; Si(l) 1.82 1.68 2.11"}}, "notes": ["Si2H6* is taken as it lands from the gas, with no full bond from its Si to the slab. A form with one may be much lower, and may be the one in which it lands on another face.", "In RPBE the reactant lies above the free molecule at this structure, so barriers and rates from that state mean little there."], "doubts": ["Some of these results are doubtful; see the notes after them."], "notes_on_the_results": {"doubts": ["Si2H6* moves distant atoms of the slab or the layer by up to 0.57 Å, so its energy may include a change of the face itself.", "SiH3* moves distant atoms of the slab or the layer by up to 0.7 Å, so its energy may include a change of the face itself.", "The top moves distant atoms of the slab or the layer by up to 0.6 Å, so its energy may include a change of the face itself.", "The top is taken against the reactant's rearranged layer too."]}, "run_times": ["a search for a fragment's layers with the learned potential PET-MAD (113 atoms): 2,237 s on 16 vCPUs (AMD EPYC).", "anneals by molecular dynamics, and relaxations with a learned potential, and not DFT (105 atoms): 147 s on one shared H100.", "relaxations with a learned potential, and not DFT (105 atoms): 1 s on one shared H100.", "rev-vdW-DF2 relaxation of a slab in our DFT code, 5 runs (105 atoms): 83 to 1,017 s each on 16 vCPUs (AMD EPYC, Intel Xeon).", "rev-vdW-DF2 single point on a slab in our DFT code, with a search for lower electronic states, 6 runs (105 to 113 atoms): 37 to 846 s each on 16 vCPUs (AMD EPYC, Intel Xeon).", "a search for a fragment's poses with the learned potential PET-MAD (113 atoms): 324 s on 16 vCPUs (AMD EPYC).", "a search for a step's saddles with the learned potential PET-MAD (113 atoms): 1,004 s on 16 vCPUs (AMD EPYC).", "rev-vdW-DF2 search for a saddle and its ends in our DFT code, with the learned potential PET-MAD choosing the steps (113 atoms): 903 s on 16 vCPUs (AMD EPYC).", "r²SCAN+rVV10 single point on a slab in our DFT code, with a search for lower electronic states, 3 runs (105 to 113 atoms): 152 to 295 s each on 16 vCPUs (AMD EPYC, Intel Xeon).", "optB88-vdW single point on a slab in our DFT code, with a search for lower electronic states, 3 runs (105 to 113 atoms): 55 to 62 s each on 16 vCPUs (AMD EPYC).", "RPBE single point on a slab in our DFT code, with a search for lower electronic states, 3 runs (105 to 113 atoms): 42 to 73 s each on 16 vCPUs (AMD EPYC, Intel Xeon).", "rev-vdW-DF2 force constants of an adsorbate by finite differences in our DFT code, 2 runs (113 atoms): 625 to 662 s each on 16 vCPUs (Intel Xeon)."]}